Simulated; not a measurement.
{"formula": "La4Co3", "space_group": "R-3m", "property": "orbital make-up of the electronic states", "method": {"name": "r²SCAN, with Löwdin's projections of the states", "program": "our DFT code", "known_error": "In our tests on 61 crystals, our DFT code and VASP agreed within 0.05 eV on a centre and 1 point on a share nine times in ten, but another choice of orbitals often changes a share by 10 to 60% of itself, and typically moves a centre by 0.1 eV, or by 0.3 for an early metal's d and 0.7 for a metal's p."}, "notes": ["Our DFT code projects the states on free atoms' orbitals, made orthogonal by Löwdin's method, and our own script averages over energy, so counts and shares are approximate.", "A shell's centre is the mean energy of the middle 80% of its filled states, over all its element's atoms, and its marks are the means around their 10% and 90% points. Its count includes its share of the bonds, so a formally empty shell has one too.", "Energies are from the Fermi level, and states are counted down to −12 eV, or −17 for La 5d. A shell may have gaps between its marks, so its centre is a mean and needn't be a level. Weight in a distant band can pull a mark far out, and the centre too.", "Densities of states are of both spins, and are converged to about 5%, except beside narrow peaks and in dips. Those at the Fermi level are averaged over about 0.1 eV, so beside a steep edge they take in its tail.", "The rest of the states lies in shells that aren't named, such as most elements' outer s, or in no orbital, as between the atoms. Most metals' empty p shells aren't projected on, so their neighbours' counts and shares take in part of that weight.", "The d shell of La is wide enough to take in part of the neighbours' states, so its weight in the filled states and at the Fermi level can be too high.", "The f shell of La is empty in the free atom, so its count is mixed in from other states, and its weight in the filled states and at the Fermi level depends much on the projection.", "The remaining notes are on the crystal's structure and ground state.", "r²SCAN puts the magnetic metals Cr, Fe and Co too low in energy beside many of their compounds, so one that has been made can seem unstable, most of all where that element is among its competing phases.", "r²SCAN can give a metal moments that are too large, or that the real one lacks, and can choose the wrong order."], "caution": "The crystal's structure or ground state is in some doubt; see the notes after the results.", "values": {"filled_shells": {"La 5d": {"electrons_per_atom": 2.4, "centre_eV": -1.69, "lower_mark_eV": -3.3, "upper_mark_eV": -0.5}, "La 4f": {"electrons_per_atom": 0.2, "centre_eV": -1.18, "lower_mark_eV": -2.5, "upper_mark_eV": -0.3}, "Co 3d": {"electrons_per_atom": 7.8, "centre_eV": -1.74, "lower_mark_eV": -2.7, "upper_mark_eV": -0.8}}, "states_at_the_fermi_level_per_eV_per_atom": 0.35, "mean_states_per_eV_per_atom_in_ranges_from_the_fermi_level": {"−1.5 to 0 eV": 1.57, "−0.3 to 0 eV": 0.54, "0 to 0.3 eV": 0.46, "0 to 1.5 eV": 1.0}, "shares_at_the_fermi_level_percent": {"La 5d": 44, "Co 3d": 29, "La 4f": 7, "the rest": 19}, "states_at_the_fermi_level_per_eV_per_atom_of_its_element": {"La 5d": 0.27, "La 4f": 0.043, "Co 3d": 0.24}}, "structure": {"cell": {"a": 5.005, "c": 24.282}, "sites": [["La", "6c", 0, 0, 0.1254], ["La", "6c", 0, 0, 0.3764], ["Co", "3a", 0, 0, 0], ["Co", "6c", 0, 0, 0.2514]], "relaxed_in": "r²SCAN", "starting_structure": "a guess, made by putting other elements into a known structure and scaling its cell"}, "ground_state": {"method": "r²SCAN", "program": "our DFT code", "energy_above_hull_meV_per_atom": 145, "magnetic_order": "antiferromagnetic"}, "notes_on_the_results": {"notes": ["Within 1.5 eV of the Fermi level the density of states, per eV and atom and averaged over about 0.1 eV, is highest (3.10) at −1.10 eV. It stays above half of that from −1.43 to −0.83 eV. Within 1.5 eV of the Fermi level it is lowest (0.35) at the Fermi level.", "The remaining notes are on the crystal's structure and ground state.", "In its magnetic order, a distortion strains the crystal by up to 0.7%, which is averaged out in the structure that is given."]}, "run_times": {"this_property": ["Our DFT code, r²SCAN single point with density of states (14 atoms, 175 k-points, 832-point k-mesh for the density of states, spin-polarised): 1.9 min on 16 vCPUs (AMD EPYC)."]}}